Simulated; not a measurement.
{"formula": "Fe(TeO3)F", "space_group": "P2_1/c", "property": "surface energy and band edges", "of": {"face": "(0 0 1)", "termination": "F, with FeO at 0.76 Å beneath it as cut"}, "method": {"name": "r²SCAN+U (U = 2.5 eV on Fe) on a slab, with HSE06 for the band edges that are marked so", "program": "dft", "known_error": "Magnets with a gap are untested, and on ten faces of other crystals ionisation energies were on average 0.8 eV too low in r²SCAN and 0.4 eV off in HSE06, and up to 1.7 and 1.1 too low. No slab in those tests had a U."}, "notes": ["The slab was started in the crystal's magnetic order, and no other was tried at the face.", "The band edges are the crystal's own, and leave out the face's states in the gap.", "The moments are sizes, for each element's outermost atoms, however deep those lie. Each is within a sphere whose radius is about 0.4 of its atom's shortest bond, so a change in that bond at the face changes the value by that alone.", "The cut breaks 7.7 Fe–F (2.06 Å) and 7.7 Fe–O (2.07 Å) bonds per nm², for the two new faces together.", "With a U, the d or f electrons at a face may have several states, and no other was sought.", "The slab is bare and stoichiometric. A learned potential (PET-OMat) chose its cut and starting positions, from which r²SCAN+U relaxed it, with its middle held. A reconstruction may have been missed.", "The values leave out spin–orbit coupling.", "The remaining notes are on the crystal's structure and ground state.", "In our tests on oxides, the gap in r²SCAN with a U missed measured ones by 0.5 eV on average, and was about as often too wide as too narrow.", "r²SCAN+U can choose the wrong magnetic order, or give one to a crystal that really has none."], "structure": {"cell": {"a": 5.114, "b": 5.103, "c": 12.835, "beta": 105.42}, "sites": [["Fe", "4e", 0.1102, 0.2458, 0.072], ["Te", "4e", 0.3219, 0.1921, 0.832], ["O", "4e", 0.0762, 0.0787, 0.7031], ["O", "4e", 0.1221, 0.0651, 0.929], ["O", "4e", 0.4565, 0.11, 0.1569], ["F", "4e", 0.2372, 0.5627, 0.0099]], "relaxed_in": "r²SCAN+U (U = 2.5 eV on Fe)", "starting_structure": "a measured one from the Crystallography Open Database", "slab": {"atoms": 48, "thickness_A": 24.7, "surface_cell": {"a": 5.11, "b": 5.1, "gamma": 90.0}}}, "values": {"surface_energy_J_per_m2": 0.69, "ionisation_energy_eV": 8.51, "electron_affinity_eV": 5.84, "ionisation_energy_hse06_eV": 9.18, "electron_affinity_hse06_eV": 5.55, "gap_at_face_eV": 2.56, "filled_surface_states_above_valence_top_eV": 0.11, "tensile_surface_stress_averaged_over_directions_N_per_m": -0.4, "outer_atoms_move_out_from_slab_middle_A": {"F": 0.44}, "moment_within_spheres_of_topmost_atoms_μB": {"Fe": 3.73}, "their_moment_within_spheres_in_the_crystal_μB": {"Fe": 3.99}}, "ground_state": {"method": "r²SCAN+U", "program": "dft", "energy_above_hull_meV_per_atom": 0, "magnetic_order": "antiferromagnetic"}, "notes_on_the_results": {"notes": ["Another cut of this face gives 0.64 J/m²."]}, "run_times": {"this_property": ["The learned potential PET-OMat, first guess at the structure, which DFT may not use (24 atoms): 11 s on 4 vCPUs (Intel Xeon).", "The learned potential PET-OMat, screening and relaxations of candidate slabs, 5 runs: from 52 s (at most 96 atoms, 1 face) to 9.4 min (at most 96 atoms, 12 faces) on 16 vCPUs (AMD EPYC), summing to 20 min.", "r²SCAN+U relaxation in a fixed cell, 10 runs (spin-polarised, cell with vacuum): from 49 s (24 atoms, 16 k-points, 6 steps) to 7.0 min (120 atoms, 8 k-points, 5 steps) on 16 vCPUs (Intel Xeon), summing to 38 min.", "r²SCAN+U single point, 17 runs (spin-polarised): from 18 s (24 atoms, 9 k-points, cell with vacuum) to 5.1 min (120 atoms, 8 k-points, cell with vacuum) on 16 vCPUs, summing to 24 min.", "r²SCAN+U single point (24 atoms, 32 k-points, spin-polarised): 73 s on 4 vCPUs (Intel Xeon).", "r²SCAN+U single point with band energies, 5 runs (spin-polarised, cell with vacuum): from 2.9 min (48 atoms, 16 k-points, bands at 38 k-points) to 17 min (120 atoms, 8 k-points, bands at 22 k-points) on 16 vCPUs (Intel Xeon), summing to 45 min.", "r²SCAN+U single point with band energies (24 atoms, 24 k-points, bands at 1 k-point, spin-polarised): 49 s on 4 vCPUs (Intel Xeon).", "HSE06 single point with band energies (24 atoms, 24 k-points, bands at 2 k-points, spin-polarised): 88 s on 16 vCPUs (AMD EPYC).", "HSE06 single point, 5 runs (spin-polarised, cell with vacuum): from 83 s (24 atoms, 9 k-points) to 6.7 min (72 atoms, 3 k-points) on 16 vCPUs (Intel Xeon), summing to 18 min.", "Together these used 39 vCPU-hours.", "These runs were for 5 cuts of its faces together."]}}